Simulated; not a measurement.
{"formula": "Y2Cr4Ga3N3", "space_group": "C2/c", "property": "band gap", "method": {"name": "HSE06, without phonons or spin–orbit coupling", "program": "dft", "known_error": "In our tests on 44 magnetic insulators of 3d metals, HSE06 missed the measured gap, mostly an edge of absorption, by 0.7 eV on average, and was usually too wide."}, "notes": ["HSE06's band edges were sought on its k-mesh, at points where the ground state's bands lie at or near their edges, and where its own levels pointed to a narrower gap. So a place that symmetry doesn't fix is usually taken from those bands, and is only rough.", "HSE06 can open a false gap in a magnetic chalcogenide, pnictide or intermetallic compound of V, Cr, Fe, Co or Ni that is really a metal, or make a real gap far too wide: in one of our tests three times the measured one.", "Coordinates of k are in the reciprocal axes of the conventional cell.", "The remaining notes are on the crystal's structure and ground state.", "r²SCAN can choose the wrong magnetic order, or give one to a crystal that really has none."], "values": {"band_gap_eV": 0.75, "gap_type": "indirect", "valence_top_at": "zone-boundary point k = (0.5, 0.5, 0)", "conduction_bottom_at": "Γ", "least_direct_gap_eV": 1.14, "least_direct_gap_at": "near k = (0, 0.4, 0)"}, "structure": {"cell": {"a": 9.279, "b": 5.312, "c": 13.681, "beta": 103.35}, "sites": [["Y", "8f", 0.0449, 0.0829, 0.8887], ["Cr", "8f", 0.1119, 0.4131, 0.0843], ["Cr", "8f", 0.2236, 0.4169, 0.4157], ["Ga", "4e", 0, 0.4347, 0.25], ["Ga", "8f", 0.2403, 0.1548, 0.2502], ["N", "4c", 0.25, 0.25, 0], ["N", "8f", 0.0881, 0.2644, 0.4999]], "relaxed_in": "r²SCAN", "starting_structure": "a calculated one from the Open Quantum Materials Database"}, "ground_state": {"method": "r²SCAN", "program": "dft", "energy_above_hull_meV_per_atom": 46, "band_gap_eV": 0.42, "magnetic_order": "antiferromagnetic"}, "run_times": {"this_property": ["HSE06 single point with band energies (24 atoms, 30 k-points, bands at 6 k-points, spin-polarised): 4.6 min on 16 vCPUs (Intel Xeon).", "PBEsol+U single point, 6 runs (24 atoms, 9 k-points, spin-polarised): 13 to 23 s each on 4 vCPUs (Intel Xeon), summing to 2.0 min.", "PBEsol+U search for the lowest filling of the orbitals (24 atoms, 9 k-points, spin-polarised, light settings): 25 s on 4 vCPUs (Intel Xeon).", "HSE06 single point (24 atoms, 30 k-points, spin-polarised): 2.3 min on 16 vCPUs (Intel Xeon).", "Together these used 2.0 vCPU-hours."]}}